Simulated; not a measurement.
{"what": "The least recoil energy that knocks Mo off a surface, as in sputtering and in the ion step of plasma atomic layer etching", "surface": "bare Mo(110)", "kick": "It's given to the Mo atom, along the outward normal.", "series": "Other records change the material, its ending, the modifier, its coverage, the kicked atoms or the angle.", "method": "Born–Oppenheimer molecular dynamics in plane-wave PAW DFT, with r²SCAN in VASP, a cutoff of 400 eV and no dipole correction. It has a shifted 2×2 mesh, Gaussian smearing of 0.2 eV, whose free energy it follows, and the PAW file Mo.", "search": "The kicked atoms are given one common velocity, and the rest start still, at 0 K. Velocity Verlet moves them on VASP's forces, with no thermostat and a time step that keeps each move under about 0.1 Å. As bonds stretch, the electrons are solved again from spin-polarised starts, and a lower state is taken. A trial near the threshold then goes back to about where that state became the lower. The energy that it still gains is added to the outward motion of the kicked atoms and their ligands. A trial ends once the leading atom has turned back, or has come clear, with whatever it carries, by 2.5 Å more than the covalent radii's sum and at least 4 Å, or by 0.8 Å less once it's over the whole slab and pulled by under 0.2 eV/Å. One that does neither in 1.6 ps or 700 steps, or that nears the slab's next image, counts as not leaving. One that is clear counts as leaving if it has energy to spare. That is its kinetic energy along the normal, less the binding that remains and the numerical drift of the total energy, of which a hot molecule, or one with atoms that weren't kicked, is charged only its rise's share. The binding comes from the slab and the fragment calculated apart, each neutral and as it stands. Kicks are tried until one that takes it off and one that doesn't lie within 6%. That assumes that a stronger kick never does less, which can fail where the atom runs into others or can take them with it. Where that seemed likely, a weaker kick was tried too.", "limits": "This is one site and one direction, and counts only the first flight. What leaves is taken to be neutral, and the electrons stay in their lowest state that was found. Their total spin is free to change, which a real flight may be too quick for, and would then cost more. There are no vibrations, which would spread the threshold, and no spin–orbit coupling, which would lower it for a heavy open-shell atom. It isn't the ion energy at which sputtering begins, since an ion passes on only part of its energy, and that has to be turned outwards.", "check_against_measurements": "Three thresholds in r²SCAN were checked against electron-beam damage. A threshold's largest part is the energy to free an atom, which was checked by 24 elements' cohesive energies, without zero-point or spin–orbit terms. In r²SCAN those are a mean of 0.36 eV (6%) off, and the differences between elements 0.51 eV (25%), of which 94% have the right sign. The three thresholds meet the marks that were set beforehand, but those differences miss theirs, of 20%, so a comparison between elemental solids is rough. Mo's own cohesive energy is 5.70 eV, 16.5% under the measured one (Kittel, 2005).", "slab": "Mo₆₀, over 84 Å². The slab was cut from the bulk crystal, with 5 atomic layers. The lowest 2 are held at the bulk's places. Its lattice is r²SCAN+rVV10's, from our DFT code. Its free atoms were relaxed in r²SCAN in VASP, to a largest force of 0.02 eV/Å. The relaxation was local, and in this one cell, so it can miss a reconstruction of the real face.", "threshold_in_r²SCAN": {"eV": 7.66, "between_eV": [7.622, 8.041], "found": "where the spare energy vanishes, by interpolation", "the_Mo_leaves_just_above_it_as": "Mo", "ratio_to_the_frozen_removal_energy": 1.04}, "the_kicked_atoms": {"about": "In r²SCAN, before the kick. Bonds are judged by distance, up to 1.25 times the covalent radii's sum, but none is counted between a compound's cations, and only one for an H on a non-metal. Bader's charges scatter by about 0.1 e between like atoms.", "kicked_mass_Da": 96.0, "depth_of_the_Mo_under_the_highest_atom_Å": 0.0, "bonds_to_the_rest_Å": {"Mo–Mo": [2.63, 2.63, 2.72, 2.72, 2.72, 2.72, 3.06, 3.06, 3.14, 3.14]}, "Bader_charges_e": {"the_kicked_Mo": -0.06, "mean_of_the_atoms_that_hold_it": {"Mo": -0.01}}}, "frozen_removal_energy": {"about": "The energy to take the kicked atoms far away with every atom frozen, theirs and the slab's, as single points on the r²SCAN structure. The slab and the free atoms are each neutral, and each the lowest that a few starting spins led to. The other methods start from r²SCAN's electronic states, and only rVV10 has long-range dispersion. Nothing relaxes, so it's more than a desorption energy.", "eV": {"r²SCAN": 7.36, "r²SCAN+rVV10": 7.75, "PBEsol": 8.95, "RPBE": 7.08}, "the_methods": "agree that it costs energy", "spread_eV": 1.87, "spread_%_of_r²SCAN's": 25.4, "moments_in_r²SCAN_μB": {"free Mo": 6, "the slab that is left": 0.0}}, "trials_in_r²SCAN": [{"kick_eV": 7.622, "outcome": "Mo comes clear, but would fall back", "after_fs": 280, "steps_calculated": 86, "highest_rise_Å": 4.56, "kinetic_energy_along_the_normal_eV": 0.15, "binding_that_remains_eV": 0.18, "spare_eV": -0.04, "drift_of_the_total_energy_%_of_the_kick": 0.1}, {"kick_eV": 8.041, "outcome": "Mo leaves", "after_fs": 228, "steps_calculated": 56, "highest_rise_Å": 4.66, "kinetic_energy_along_the_normal_eV": 0.54, "binding_that_remains_eV": 0.16, "spare_eV": 0.37, "gained_by_changes_of_spin_state_eV": 0.03, "drift_of_the_total_energy_%_of_the_kick": 0.2}, {"kick_eV": 10.6, "outcome": "Mo leaves", "after_fs": 150, "steps_calculated": 55, "highest_rise_Å": 4.88, "kinetic_energy_along_the_normal_eV": 3.11, "binding_that_remains_eV": 0.14, "spare_eV": 2.96, "gained_by_changes_of_spin_state_eV": 0.01, "drift_of_the_total_energy_%_of_the_kick": 0.2}], "the_slowest_flight_that_left": {"about": "In r²SCAN, after the kick of 8.041 eV. The rise, the kinetic energy and the pull are along the normal, for the centre of mass of the kicked atoms with any ligands that hung on them, less any that have broken away. Their moment is that within the PAW spheres, which hold only part of it.", "columns": ["fs", "rise_Å", "kinetic_energy_eV", "the_cell's_potential_energy_eV", "pull_back_eV_per_Å", "moment_μB"], "rows": [[14.4, 0.57, 7.04, 0.99, 2.75, 0.0], [26.79, 1.01, 5.9, 2.09, 2.4, 2.06], [43.26, 1.55, 4.61, 3.33, 2.31, 3.2], [62.05, 2.08, 3.47, 4.45, 2.06, 3.86], [80.08, 2.52, 2.58, 5.36, 1.9, 4.12], [105.96, 3.05, 1.68, 6.3, 1.46, 4.32], [138.38, 3.58, 1.06, 6.85, 0.91, 4.45], [174.38, 4.06, 0.73, 7.01, 0.48, 4.52], [216.38, 4.54, 0.57, 7.23, 0.24, 4.55]], "hardest_pull_eV_per_Å": 2.94, "at_a_rise_of_Å": 0.74, "as_Mo_comes_clear": {"angle_from_the_normal_deg": 0, "kinetic_energy_of_its_sideways_motion_eV": 0.0, "kinetic_energy_of_the_slab_eV": 0.21, "largest_move_of_an_atom_of_the_slab_Å": 0.15}}, "least_energy_of_a_particle_that_could_give_the_kick": {"about": "By the kinematics of one elastic head-on collision, from the r²SCAN threshold. They hold only for one direct hit from behind the atom, as by an electron that has crossed a thin foil, and aren't thresholds for a plasma's ions.", "an_ion_eV": {"He": 49.8, "Ne": 13.3, "Ar": 9.23, "Kr": 7.69, "Xe": 7.85}, "an_electron_keV": 266.0}, "tests_of_the_method": {"The frozen removal energy in r²SCAN on a shifted 4×4 mesh": {"eV": 7.39, "difference_eV": 0.04, "difference_%": 0.5}}, "structure": {"about": "In Å, with atoms counted from 0.", "cell": [[10.428, 0.0, 0.0], [-3.792, 8.044, 0.0], [0.0, 0.0, 22.8]], "symbols": ["Mo", "Mo", "Mo", "Mo", "Mo", "Mo", "Mo", "Mo", "Mo", "Mo", "Mo", "Mo", "Mo", "Mo", "Mo", "Mo", "Mo", "Mo", "Mo", "Mo", "Mo", "Mo", "Mo", "Mo", "Mo", "Mo", "Mo", "Mo", "Mo", "Mo", "Mo", "Mo", "Mo", "Mo", "Mo", "Mo", "Mo", "Mo", "Mo", "Mo", "Mo", "Mo", "Mo", "Mo", "Mo", "Mo", "Mo", "Mo", "Mo", "Mo", "Mo", "Mo", "Mo", "Mo", "Mo", "Mo", "Mo", "Mo", "Mo", "Mo"], "positions": [[-0.474, 4.692, 2.0], [0.0, 7.373, 2.0], [1.422, 0.67, 2.0], [1.896, 3.352, 2.0], [2.37, 6.033, 2.0], [4.266, 2.011, 2.0], [4.74, 4.692, 2.0], [5.214, 7.373, 2.0], [6.636, 0.67, 2.0], [7.11, 3.352, 2.0], [-2.844, 6.033, 2.0], [-0.948, 2.011, 2.0], [0.948, 5.362, 4.223], [5.214, 0.0, 4.223], [2.844, 1.341, 4.223], [3.318, 4.022, 4.223], [3.792, 6.703, 4.223], [5.688, 2.681, 4.223], [6.162, 5.362, 4.223], [0.0, 0.0, 4.223], [8.058, 1.341, 4.223], [-1.896, 4.022, 4.223], [-1.422, 6.703, 4.223], [0.474, 2.681, 4.223], [2.37, 6.033, 6.446], [6.636, 0.67, 6.446], [4.266, 2.011, 6.447], [4.74, 4.692, 6.447], [5.214, 7.373, 6.447], [7.11, 3.351, 6.446], [-2.844, 6.033, 6.446], [1.422, 0.67, 6.447], [-0.948, 2.011, 6.447], [-0.474, 4.692, 6.447], [0.0, 7.373, 6.446], [1.896, 3.351, 6.446], [3.792, 6.703, 8.689], [8.058, 1.341, 8.689], [5.688, 2.681, 8.689], [6.162, 5.362, 8.689], [0.0, 0.0, 8.689], [-1.896, 4.022, 8.689], [-1.422, 6.703, 8.689], [2.844, 1.34, 8.689], [0.474, 2.681, 8.689], [0.948, 5.362, 8.689], [5.214, 0.0, 8.689], [3.318, 4.022, 8.689], [5.213, 7.373, 10.797], [-0.948, 2.01, 10.797], [7.111, 3.351, 10.797], [-2.843, 6.033, 10.797], [1.422, 0.67, 10.797], [-0.473, 4.693, 10.797], [0.0, 7.374, 10.797], [4.266, 2.011, 10.797], [1.896, 3.351, 10.797], [2.37, 6.032, 10.797], [6.635, 0.67, 10.797], [4.74, 4.692, 10.796]], "held_atoms": [0, 1, 2, 3, 4, 5, 6, 7, 8, 9, 10, 11, 12, 13, 14, 15, 16, 17, 18, 19, 20, 21, 22, 23], "kicked_atoms": [48], "direction_of_the_kick": [0, 0, 1], "moves_of_over_0.2_Å_by_the_end_of_the_trial_at_8.041_eV": {"Mo 48": [0.0, 0.0, 4.66]}}, "run_times": ["r²SCAN relaxation in VASP (60 atoms): 918 s on 32 vCPUs (AMD EPYC).", "single point in VASP (r²SCAN), 7 runs (59 to 60 atoms): 212 to 771 s each on 32 vCPUs (AMD EPYC).", "single points of a free atom or molecule in VASP, in several spin states (r²SCAN) (1 atoms): 260 s on 16 vCPUs (AMD EPYC).", "a leg of a r²SCAN trajectory in VASP, 7 runs (60 atoms): 2,075 to 6,687 s each on 32 vCPUs (AMD EPYC, Intel Xeon).", "single points in VASP (r²SCAN, r²SCAN+rVV10, PBEsol, RPBE), 2 runs (59 to 60 atoms): 374 to 407 s each on 32 vCPUs (AMD EPYC).", "single points of a free atom or molecule in VASP, in several spin states (r²SCAN, r²SCAN+rVV10, PBEsol, RPBE) (1 atoms): 277 s on 16 vCPUs (AMD EPYC).", "r²SCAN single point in VASP, with Bader's charges by critic2 (60 atoms): 261 s on 32 vCPUs (AMD EPYC)."]}